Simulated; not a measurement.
{"material": "Ru₂B₃ on GaN(000-1)", "family": "contacts to nitride semiconductors", "design": {"semiconductor": "GaN", "face": "(000-1)", "contact": "Ru2B3"}, "name": "Ru₂B₃ on GaN(000-1)", "semiconductor": "GaN", "semiconductor_face": "(000-1)", "contact": "Ru2B3", "contact_structure": "relaxed from COD 1510952", "contact_space_group": "P6_3/mmc", "spin": "none, so any magnetic order is left out", "terminating_element": null, "segregated_element": null, "method": "Periodic cells of alternating semiconductor and contact, each with two interfaces and its own orientation of the contact, which takes the strain. The learned potential PET-MAD chose each cell's endings and arrangement. Our DFT code then relaxed all but the semiconductor's middle in r²SCAN (PAW, 480 eV). A barrier joins r²SCAN's Fermi level to the bulk's HSE06 band edges through the electrostatic potential in that middle, with spin–orbit coupling in the valence edge. It is the named face's, and the interface energy is the mean of that face's and the opposite one's. The interface energy is against the bulk semiconductor and the strained contact, whose strain energy is the learned potential's, at the chemical potentials given, which are in the middle of any range that is left free, and against the pure element for any added atoms. That with no reservoir has each cell at the potentials that favour it least, of those that the two crystals allow. A relaxation has settled once its forces are under 0.12 eV/Å and the next step promises under 0.03 eV, or once they are under 0.35 eV/Å and two steps have gained under 0.03 eV.", "check_against_measurements": {"summary": "This method failed its comparison with measurements on such contacts. Against published electron barriers of 13 contacts on GaN and AlN, it was 1.16 eV off (root mean square), though studies of n-type and p-type layers differ by more than that among themselves. Within one study, the difference between two contacts was 1.00 eV off, which is worse than the 0.42 eV of predicting none. AlGaN₂, BN, most compounds and interface energies are unchecked. That comparison came before the search was made to favour stoichiometric faces, and a rerun of most of its cases was still worse than predicting none. The calculated gaps of GaN and AlN are 3.15 and 5.61 eV, against a measured 3.43 (Liu et al., MRS Proceedings) and 6.02 (Physical Review B 82, 075208, 2010). So these values are this method's, and aren't known to be a real contact's.", "properties": {}}, "notes": ["with one cell, the barrier is that of the arrangement found, and another search could give a different one", "on this polar face the barrier is rough, as the potential's slope in the semiconductor's middle is followed in a straight line to the face", "every interface is clean and at 0 K; the search lets the outer 3 to 4 Å of each crystal mix, which for a reactive metal can take up most or all of the contact, as that may be only 11 Å thick", "the search is short and can miss the lowest arrangement, and the barriers have no image lowering or band bending", "the k-mesh is shifted to leave out the zone's centre, so states at a band's very edge aren't sampled; a negative barrier means that the Fermi level lies in the band, and its size is rough", "VASP supplied the band edges' small steps from the k-mesh to the true extrema, and the spin–orbit shift", "in choosing the cells, any more or less N than a stoichiometric face has was priced at whichever end of the semiconductor's range of chemical potentials favours it least", "the search could add or remove outer atoms, so the element that meets the contact needn't be the one that usually ends this face"], "electron_barrier_eV": 0.32, "hole_barrier_eV": 2.83, "hse06_band_gap_eV": 3.15, "interface_energy_J_per_m2": 1.75, "interface_energy_with_no_reservoir_J_per_m2": 1.83, "values_are": "means over the cells", "cells_without_a_result": 0, "barrier_standard_error_eV": 0.27, "barrier_standard_error_is": "from the 0.27 eV by which such a contact's cells usually scatter", "chemical_potentials_against_the_elements_eV": {"Ga": -0.65, "N": -0.65, "Ru": -0.45, "B": -0.3}, "cells": [{"contact_face": "(0001)", "contact_strains_percent": [-3.4, -3.4], "area_angstrom2": 61.6, "formula": "B52Ga63N63Ru36", "electron_barrier_eV": 0.32, "hole_barrier_eV": 2.83, "interface_energy_J_per_m2": 1.75, "rough_electron_barrier_at_the_opposite_face_eV": 1.85, "k_mesh": [4, 4, 1], "largest_force_eV_per_angstrom": 0.114, "relaxation_settled": true, "thickest_mixed_layer_angstrom": 0.0, "contact_atoms": 88, "contact_atoms_over_3.6_angstrom_from_the_semiconductors": 63, "structure_from_the_learned_potential": {"lattice_angstrom": [[6.377, 5.523, 0.0], [-7.971, 2.761, 0.0], [-2.661, 0.313, 36.802]], "species": ["B", "B", "B", "B", "B", "B", "B", "B", "B", "B", "B", "B", "B", "B", "B", "B", "B", "B", "Ru", "Ru", "Ru", "Ru", "Ru", "Ru", "Ru", "Ru", "Ru", "B", "Ga", "Ga", "Ga", "Ga", "Ga", "Ga", "Ga", "N", "N", "N", "N", "N", "N", "N", "Ga", "Ga", "Ga", "Ga", "Ga", "Ga", "Ga", "N", "N", "N", "N", "N", "N", "N", "Ga", "Ga", "Ga", "Ga", "Ga", "Ga", "Ga", "N", "N", "N", "N", "N", "N", "N", "Ga", "Ga", "Ga", "Ga", "Ga", "Ga", "Ga", "N", "N", "N", "N", "N", "N", "N", "Ga", "Ga", "Ga", "Ga", "Ga", "Ga", "Ga", "N", "N", "N", "N", "N", "N", "N", "Ga", "Ga", "Ga", "Ga", "Ga", "Ga", "Ga", "N", "N", "N", "N", "N", "N", "N", "Ga", "Ga", "Ga", "Ga", "Ga", "Ga", "Ga", "N", "N", "N", "N", "N", "N", "N", "Ga", "Ga", "Ga", "Ga", "Ga", "Ga", "Ga", "N", "N", "N", "N", "N", "N", "N", "Ga", "Ga", "Ga", "Ga", "Ga", "Ga", "Ga", "N", "N", "N", "N", "N", "N", "N", "B", "B", "B", "B", "B", "B", "Ru", "Ru", "Ru", "Ru", "Ru", "Ru", "Ru", "Ru", "Ru", "B", "B", "B", "B", "B", "B", "B", "B", "B", "B", "B", "B", "B", "B", "B", "B", "B", "B", "Ru", "Ru", "Ru", "Ru", "Ru", "Ru", "Ru", "Ru", "Ru", "B", "B", "B", "B", "B", "B", "B", "B", "B", "Ru", "Ru", "Ru", "Ru", "Ru", "Ru", "Ru", "Ru", "Ru"], "cartesian_positions_angstrom": [[0.545, 5.218, -15.311], [1.054, 2.441, -15.309], [-1.608, 3.39, -15.312], [-6.381, 2.46, -15.272], [-4.25, 4.3, -15.273], [-3.723, 1.531, -15.274], [-2.117, 6.144, -15.263], [3.186, 4.287, -15.262], [-1.074, 0.622, -15.262], [-0.003, 3.681, -14.545], [-0.509, 6.432, -14.497], [2.632, 2.748, -14.494], [-2.13, 1.869, -14.496], [-4.785, 2.762, -14.485], [2.117, 5.514, -14.482], [-2.648, 4.604, -14.482], [4.781, 4.604, -14.479], [0.523, 0.931, -14.478], [-4.256, 4.303, -13.156], [-6.388, 2.448, -13.154], [-3.717, 1.532, -13.155], [3.2, 4.281, -13.157], [-2.125, 6.154, -13.157], [0.515, 5.182, -13.153], [1.037, 2.482, -13.151], [-1.089, 0.607, -13.156], [-1.564, 3.38, -13.152], [-0.002, 3.68, -11.535], [-4.783, 2.756, -10.798], [0.031, 0.026, -10.777], [-3.178, 5.479, -10.776], [3.15, 5.531, -10.774], [1.766, 2.626, -10.758], [0.027, 5.736, -10.757], [-1.794, 2.676, -10.752], [-1.596, 0.888, -10.087], [3.214, 3.689, -10.088], [-1.619, 6.456, -10.086], [-0.004, 3.673, -10.067], [1.626, 6.472, -10.004], [-3.237, 3.689, -10.005], [-6.362, 3.632, -10.006], [-1.605, 6.439, -8.108], [3.192, 3.687, -8.108], [-1.588, 0.909, -8.108], [-0.0, 3.678, -8.101], [1.602, 6.452, -8.067], [-3.205, 3.679, -8.067], [-6.37, 3.664, -8.069], [-0.006, 5.515, -7.48], [1.594, 2.763, -7.48], [-1.59, 2.754, -7.479], [3.195, 5.519, -7.461], [-3.193, 5.524, -7.461], [-1.598, 8.274, -7.461], [-4.784, 2.757, -7.421], [-4.782, 2.76, -5.483], [-3.188, 5.525, -5.506], [-1.591, 2.758, -5.512], [-0.003, 5.52, -5.513], [-0.002, -0.003, -5.506], [1.595, 2.764, -5.513], [3.192, 5.52, -5.506], [-6.382, 3.684, -4.872], [3.187, 3.679, -4.873], [-3.183, 3.682, -4.872], [-1.593, 6.441, -4.873], [-1.595, 0.92, -4.873], [-0.0, 3.68, -4.878], [1.593, 6.435, -4.872], [-6.377, 3.682, -2.917], [3.188, 3.682, -2.917], [-3.188, 3.682, -2.917], [-1.594, 6.443, -2.917], [-1.594, 0.92, -2.917], [0.0, 3.682, -2.917], [1.594, 6.443, -2.917], [-4.783, 2.761, -2.277], [-3.188, 5.522, -2.277], [-1.594, 2.761, -2.277], [0.0, 5.522, -2.277], [0.0, 0.0, -2.277], [1.594, 2.761, -2.277], [3.188, 5.522, -2.277], [-4.783, 2.761, -0.32], [-3.188, 5.522, -0.32], [-1.594, 2.761, -0.32], [0.0, 5.522, -0.32], [0.0, 0.0, -0.32], [1.594, 2.761, -0.32], [3.188, 5.522, -0.32], [-6.377, 3.682, 0.32], [3.188, 3.682, 0.32], [-3.188, 3.682, 0.32], [-1.594, 6.443, 0.32], [-1.594, 0.92, 0.32], [0.0, 3.682, 0.32], [1.594, 6.443, 0.32], [-6.377, 3.682, 2.277], [3.188, 3.682, 2.277], [-3.188, 3.682, 2.277], [-1.594, 6.443, 2.277], [-1.594, 0.92, 2.277], [0.0, 3.682, 2.277], [1.594, 6.443, 2.277], [-4.783, 2.761, 2.917], [-3.188, 5.522, 2.917], [-1.594, 2.761, 2.917], [0.0, 5.522, 2.917], [0.0, 0.0, 2.917], [1.594, 2.761, 2.917], [3.188, 5.522, 2.917], [-4.782, 2.764, 4.86], [-3.188, 5.533, 4.855], [-1.593, 2.764, 4.856], [0.001, 5.527, 4.86], [0.002, 0.003, 4.86], [1.602, 2.761, 4.855], [3.184, 5.521, 4.855], [-6.375, 3.685, 5.524], [3.189, 3.684, 5.526], [-3.188, 3.693, 5.505], [-1.594, 6.447, 5.524], [-1.601, 0.919, 5.505], [0.008, 3.68, 5.505], [1.594, 6.444, 5.524], [-3.185, 3.717, 7.43], [-1.621, 0.912, 7.43], [0.026, 3.668, 7.43], [-6.37, 3.697, 7.459], [1.602, 6.436, 7.458], [-1.606, 6.448, 7.459], [3.189, 3.686, 7.466], [-1.594, 2.765, 8.047], [-4.758, 2.768, 8.099], [-0.014, 0.024, 8.101], [-0.01, 5.504, 8.101], [1.605, 2.764, 8.155], [3.182, 5.518, 8.153], [-3.193, 5.537, 8.152], [-1.592, 2.766, 9.944], [-4.708, 2.771, 10.012], [-0.038, 0.066, 10.014], [-0.03, 5.463, 10.014], [3.15, 5.434, 10.119], [-3.247, 5.61, 10.119], [1.697, 2.778, 10.122], [1.529, 6.437, 10.623], [-1.569, 6.512, 10.623], [-6.332, 3.634, 10.625], [-3.106, 3.73, 10.691], [-1.67, 0.974, 10.694], [-0.002, 3.595, 10.696], [3.191, 3.687, 10.894], [1.382, 6.496, 12.039], [-1.443, 6.612, 12.039], [-6.294, 3.478, 12.041], [-2.832, 3.818, 12.113], [-1.89, 1.167, 12.116], [-0.062, 3.306, 12.117], [0.001, 7.365, 13.534], [-1.594, 2.766, 13.565], [3.19, 3.688, 13.565], [1.057, 1.902, 13.626], [-2.169, 5.494, 13.624], [2.711, 6.425, 13.627], [-4.311, 3.67, 13.638], [5.36, 5.482, 13.642], [0.552, 4.667, 13.644], [-5.324, 4.947, 14.958], [-3.209, 6.728, 14.959], [2.162, 4.909, 14.962], [-7.425, 3.107, 14.99], [-0.566, 5.829, 14.991], [-4.757, 2.125, 14.991], [-0.014, 3.118, 15.018], [-2.076, 1.222, 15.019], [-2.688, 3.958, 15.015], [5.331, 5.506, 15.774], [2.692, 6.443, 15.782], [3.191, 3.688, 15.724], [0.002, 7.37, 15.752], [0.545, 4.632, 15.776], [1.054, 1.878, 15.78], [-2.146, 5.502, 15.779], [-1.593, 2.766, 15.781], [-4.277, 3.686, 15.772], [-3.195, 6.748, 17.205], [2.135, 4.913, 17.209], [-5.318, 4.925, 17.205], [-0.538, 5.838, 17.213], [-0.004, 3.09, 17.232], [-7.434, 3.079, 17.215], [-2.671, 3.982, 17.225], [-2.111, 1.226, 17.233], [-4.783, 2.146, 17.213], [5.324, 5.521, 18.648], [2.655, 6.445, 18.649], [3.188, 3.695, 18.644], [-0.003, 7.373, 18.644], [0.539, 4.62, 18.649], [1.062, 1.852, 18.647], [-2.126, 5.533, 18.64], [-1.595, 2.762, 18.654], [-4.273, 3.69, 18.64], [-3.19, 6.76, 20.075], [2.122, 4.918, 20.092], [-5.324, 4.928, 20.076], [-0.527, 5.836, 20.078], [-0.003, 3.075, 20.082], [-7.443, 3.077, 20.089], [-2.665, 3.996, 20.056], [-2.135, 1.225, 20.084], [-4.792, 2.155, 20.076]]}, "structure_relaxed_in_r2scan": {"lattice_angstrom": [[6.377, 5.523, 0.0], [-7.971, 2.761, 0.0], [-2.651, 0.322, 37.003]], "species": ["B", "B", "B", "B", "B", "B", "B", "B", "B", "B", "B", "B", "B", "B", "B", "B", "B", "B", "Ru", "Ru", "Ru", "Ru", "Ru", "Ru", "Ru", "Ru", "Ru", "B", "Ga", "Ga", "Ga", "Ga", "Ga", "Ga", "Ga", "N", "N", "N", "N", "N", "N", "N", "Ga", "Ga", "Ga", "Ga", "Ga", "Ga", "Ga", "N", "N", "N", "N", "N", "N", "N", "Ga", "Ga", "Ga", "Ga", "Ga", "Ga", "Ga", "N", "N", "N", "N", "N", "N", "N", "Ga", "Ga", "Ga", "Ga", "Ga", "Ga", "Ga", "N", "N", "N", "N", "N", "N", "N", "Ga", "Ga", "Ga", "Ga", "Ga", "Ga", "Ga", "N", "N", "N", "N", "N", "N", "N", "Ga", "Ga", "Ga", "Ga", "Ga", "Ga", "Ga", "N", "N", "N", "N", "N", "N", "N", "Ga", "Ga", "Ga", "Ga", "Ga", "Ga", "Ga", "N", "N", "N", "N", "N", "N", "N", "Ga", "Ga", "Ga", "Ga", "Ga", "Ga", "Ga", "N", "N", "N", "N", "N", "N", "N", "Ga", "Ga", "Ga", "Ga", "Ga", "Ga", "Ga", "N", "N", "N", "N", "N", "N", "N", "B", "B", "B", "B", "B", "B", "Ru", "Ru", "Ru", "Ru", "Ru", "Ru", "Ru", "Ru", "Ru", "B", "B", "B", "B", "B", "B", "B", "B", "B", "B", "B", "B", "B", "B", "B", "B", "B", "B", "Ru", "Ru", "Ru", "Ru", "Ru", "Ru", "Ru", "Ru", "Ru", "B", "B", "B", "B", "B", "B", "B", "B", "B", "Ru", "Ru", "Ru", "Ru", "Ru", "Ru", "Ru", "Ru", "Ru"], "cartesian_positions_angstrom": [[0.53, 5.22, -15.38], [1.072, 2.446, -15.376], [-1.6, 3.365, -15.377], [-6.355, 2.459, -15.326], [-4.248, 4.278, -15.326], [-3.728, 1.537, -15.327], [-2.108, 6.126, -15.342], [3.178, 4.284, -15.341], [-1.055, 0.623, -15.34], [0.004, 3.679, -14.622], [-0.518, 6.455, -14.576], [2.666, 2.748, -14.578], [-2.127, 1.833, -14.576], [-4.771, 2.757, -14.534], [2.092, 5.52, -14.568], [-2.637, 4.572, -14.567], [4.789, 4.599, -14.574], [0.561, 0.944, -14.563], [-4.226, 4.34, -13.194], [-6.419, 2.456, -13.199], [-3.69, 1.472, -13.195], [3.199, 4.312, -13.239], [-2.149, 6.137, -13.236], [0.485, 5.183, -13.227], [1.062, 2.501, -13.224], [-1.047, 0.584, -13.235], [-1.556, 3.349, -13.227], [-0.0, 3.684, -11.581], [-4.78, 2.762, -10.807], [0.046, -0.0, -10.81], [-3.213, 5.482, -10.806], [3.168, 5.562, -10.806], [1.768, 2.623, -10.767], [0.034, 5.742, -10.77], [-1.799, 2.676, -10.77], [-1.577, 0.896, -10.065], [3.2, 3.707, -10.067], [-1.622, 6.438, -10.071], [0.001, 3.679, -10.103], [1.62, 6.48, -9.992], [-3.231, 3.683, -9.99], [-6.356, 3.64, -9.99], [-1.61, 6.433, -8.118], [3.188, 3.7, -8.116], [-1.578, 0.911, -8.116], [-0.0, 3.681, -8.129], [1.602, 6.457, -8.075], [-3.205, 3.68, -8.074], [-6.368, 3.667, -8.075], [-0.007, 5.513, -7.477], [1.589, 2.77, -7.475], [-1.583, 2.76, -7.475], [3.199, 5.53, -7.451], [-3.201, 5.528, -7.452], [-1.593, 8.269, -7.451], [-4.783, 2.761, -7.41], [-4.783, 2.761, -5.484], [-3.191, 5.526, -5.51], [-1.588, 2.76, -5.519], [-0.004, 5.518, -5.52], [-0.001, -0.004, -5.509], [1.592, 2.767, -5.519], [3.192, 5.523, -5.509], [-6.381, 3.688, -4.861], [3.186, 3.682, -4.862], [-3.181, 3.682, -4.861], [-1.593, 6.44, -4.863], [-1.593, 0.923, -4.863], [-0.0, 3.682, -4.866], [1.591, 6.436, -4.861], [-6.377, 3.682, -2.917], [3.188, 3.682, -2.917], [-3.188, 3.682, -2.917], [-1.594, 6.443, -2.917], [-1.594, 0.92, -2.917], [0.0, 3.682, -2.917], [1.594, 6.443, -2.917], [-4.783, 2.761, -2.277], [-3.188, 5.522, -2.277], [-1.594, 2.761, -2.277], [0.0, 5.522, -2.277], [0.0, 0.0, -2.277], [1.594, 2.761, -2.277], [3.188, 5.522, -2.277], [-4.783, 2.761, -0.32], [-3.188, 5.522, -0.32], [-1.594, 2.761, -0.32], [0.0, 5.522, -0.32], [0.0, 0.0, -0.32], [1.594, 2.761, -0.32], [3.188, 5.522, -0.32], [-6.377, 3.682, 0.32], [3.188, 3.682, 0.32], [-3.188, 3.682, 0.32], [-1.594, 6.443, 0.32], [-1.594, 0.92, 0.32], [0.0, 3.682, 0.32], [1.594, 6.443, 0.32], [-6.377, 3.682, 2.277], [3.188, 3.682, 2.277], [-3.188, 3.682, 2.277], [-1.594, 6.443, 2.277], [-1.594, 0.92, 2.277], [0.0, 3.682, 2.277], [1.594, 6.443, 2.277], [-4.783, 2.761, 2.917], [-3.188, 5.522, 2.917], [-1.594, 2.761, 2.917], [0.0, 5.522, 2.917], [0.0, 0.0, 2.917], [1.594, 2.761, 2.917], [3.188, 5.522, 2.917], [-4.784, 2.76, 4.864], [-3.19, 5.528, 4.862], [-1.595, 2.762, 4.863], [-0.0, 5.523, 4.864], [0.001, -0.0, 4.864], [1.6, 2.759, 4.862], [3.183, 5.518, 4.861], [-6.376, 3.681, 5.516], [3.188, 3.682, 5.516], [-3.192, 3.688, 5.497], [-1.594, 6.444, 5.514], [-1.6, 0.916, 5.496], [0.007, 3.68, 5.496], [1.593, 6.442, 5.516], [-3.191, 3.706, 7.437], [-1.617, 0.907, 7.435], [0.022, 3.67, 7.436], [-6.37, 3.692, 7.463], [1.599, 6.43, 7.464], [-1.608, 6.442, 7.462], [3.189, 3.682, 7.472], [-1.595, 2.762, 8.025], [-4.766, 2.756, 8.092], [-0.008, 0.016, 8.088], [-0.014, 5.508, 8.094], [1.602, 2.761, 8.135], [3.184, 5.517, 8.138], [-3.192, 5.528, 8.138], [-1.592, 2.762, 9.931], [-4.738, 2.73, 10.027], [-0.004, 0.055, 10.021], [-0.051, 5.493, 10.03], [3.168, 5.442, 10.126], [-3.25, 5.577, 10.125], [1.674, 2.785, 10.121], [1.53, 6.404, 10.673], [-1.599, 6.515, 10.671], [-6.32, 3.646, 10.668], [-3.126, 3.683, 10.655], [-1.631, 0.975, 10.655], [-0.024, 3.622, 10.657], [3.188, 3.681, 10.812], [1.415, 6.339, 12.117], [-1.603, 6.654, 12.114], [-6.227, 3.586, 12.11], [-2.996, 3.662, 12.105], [-1.682, 1.093, 12.107], [-0.085, 3.507, 12.111], [0.01, 7.379, 13.687], [-1.59, 2.769, 13.617], [3.195, 3.689, 13.701], [1.089, 1.862, 13.745], [-2.132, 5.554, 13.754], [2.65, 6.431, 13.754], [-4.257, 3.697, 13.748], [5.331, 5.51, 13.739], [0.551, 4.633, 13.737], [-5.314, 4.92, 15.112], [-3.168, 6.753, 15.113], [2.143, 4.93, 15.112], [-7.423, 3.087, 15.124], [-0.524, 5.843, 15.125], [-4.764, 2.155, 15.124], [0.004, 3.094, 15.134], [-2.102, 1.237, 15.135], [-2.65, 3.991, 15.136], [5.333, 5.525, 15.901], [2.693, 6.457, 15.908], [3.197, 3.693, 15.843], [0.012, 7.376, 15.886], [0.545, 4.627, 15.902], [1.054, 1.876, 15.905], [-2.125, 5.508, 15.908], [-1.586, 2.771, 15.87], [-4.256, 3.692, 15.905], [-3.177, 6.755, 17.342], [2.142, 4.924, 17.348], [-5.307, 4.928, 17.344], [-0.521, 5.845, 17.351], [0.009, 3.093, 17.353], [-7.42, 3.082, 17.346], [-2.655, 3.992, 17.354], [-2.104, 1.236, 17.355], [-4.77, 2.153, 17.348], [5.333, 5.529, 18.762], [2.671, 6.454, 18.776], [3.198, 3.696, 18.777], [0.003, 7.378, 18.777], [0.541, 4.617, 18.776], [1.067, 1.855, 18.761], [-2.12, 5.533, 18.769], [-1.586, 2.766, 18.763], [-4.258, 3.694, 18.77], [-3.169, 6.772, 20.201], [2.138, 4.922, 20.226], [-5.309, 4.922, 20.208], [-0.518, 5.845, 20.211], [0.01, 3.07, 20.205], [-7.425, 3.085, 20.206], [-2.644, 3.998, 20.195], [-2.105, 1.234, 20.211], [-4.778, 2.161, 20.204]]}}], "notes_on_the_results": {"notes": ["the search could add or remove atoms at the chemical potentials given, as if from a reservoir, and the interface energy includes what that gained; had the two crystals been their only source, with pure elements left over, the same cells would give 1.83 J/m², or less if those elements reacted in turn"]}, "run_times": ["structure search with the learned potential PET-MAD, 2 runs (102 to 214 atoms): 725 to 1,405 s each on 16 vCPUs (AMD EPYC).", "r²SCAN relaxation in our DFT code (214 atoms): 681 s on 16 vCPUs (Intel Xeon).", "r²SCAN single point in our DFT code (214 atoms): 2,564 s on 16 vCPUs (Intel Xeon)."]}